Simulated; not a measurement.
{"formula": "BaFeNiAs2", "space_group": "I-4m2", "property": "surface energy and work function", "of": {"face": "(1 0 1)", "terminations": ["As, with Ni at 0.38 Å beneath it as cut", "As, with Fe at 0.38 Å beneath it as cut"]}, "method": {"name": "r²SCAN on a slab", "program": "dft", "known_error": "In our r²SCAN tests on four faces of Fe and Ni, work functions were 0.25 to 1.0 eV too low, and Fe's mean surface energy matched measurement; other magnets' are untested."}, "notes": ["The slab was started in the crystal's magnetic order, and no other was tried at the face.", "The surface stress is rough: in our test on one face of a metal, it went from 0.8 to 1.9 N/m with the mesh and the thickness.", "The moments are sizes, for each element's outermost atoms, however deep those lie. Each is within a sphere whose radius is about 0.4 of its atom's shortest bond, so a change in that bond at the face changes the value by that alone.", "The slab's two sides differ, so its energy and stress are their means, and any pair of numbers is in the order of the terminations.", "The slab is bare and stoichiometric. A learned potential (PET-OMat) chose its cut and starting positions, from which r²SCAN relaxed it, with its middle held. A reconstruction may have been missed, and no other thickness was tried.", "The remaining notes are on the crystal's structure and ground state.", "r²SCAN can give a metal moments that are too large, or that the real one lacks, and can choose the wrong order."], "structure": {"cell": {"a": 4.053, "c": 12.54}, "sites": [["Ba", "2a", 0, 0, 0], ["Fe", "2c", 0, 0.5, 0.25], ["Ni", "2d", 0, 0.5, 0.75], ["As", "4e", 0, 0, 0.3486]], "relaxed_in": "r²SCAN", "starting_structure": "a calculated one from the Open Quantum Materials Database", "slab": {"atoms": 30, "thickness_A": 11.6, "surface_cell": {"a": 6.89, "b": 8.1, "gamma": 72.9}}}, "values": {"mean_surface_energy_J_per_m2": 0.87, "work_function_eV": [4.18, 4.3], "mean_tensile_surface_stress_averaged_over_directions_N_per_m": 0.5, "outer_atoms_move_out_from_slab_middle_A": [{"As": -0.02}, {"As": 0.05}], "moment_within_spheres_of_topmost_atoms_μB": [{"Fe": 2.74}, {"Fe": 2.71}], "their_moment_within_spheres_in_the_crystal_μB": [{"Fe": 2.73}, {"Fe": 2.73}]}, "ground_state": {"method": "r²SCAN", "program": "dft", "energy_above_hull_meV_per_atom": 0, "magnetic_order": "antiferromagnetic"}, "notes_on_the_results": {"notes": ["The cut breaks 15.0 Ba–As (3.44 Å), 7.5 Fe–Ni (2.86 to 2.87 Å), 3.7 Fe–As (2.37 Å) and 3.7 Ni–As (2.37 Å) bonds per nm², for the two new faces together.", "Another cut of this face gives 0.9 J/m², as the mean of its two sides."]}, "run_times": {"this_property": ["The learned potential PET-OMat, first guess at the structure, which DFT may not use (10 atoms): 12 s on 4 vCPUs (AMD EPYC).", "The learned potential PET-OMat, screening and relaxations of candidate slabs, 3 runs (at most 96 atoms): from 85 s (1 face) to 3.2 min (12 faces) on 16 vCPUs (AMD EPYC), summing to 6.1 min.", "r²SCAN relaxation in a fixed cell, 4 runs (spin-polarised, cell with vacuum): from 83 s (20 atoms, 49 k-points, 5 steps) to 9.5 min (40 atoms, 25 k-points, 7 steps) on 16 vCPUs (Intel Xeon), summing to 22 min.", "r²SCAN single point, 7 runs (spin-polarised): from 2.2 min (10 atoms, 952 k-points) to 7.4 min (30 atoms, 56 k-points, cell with vacuum) on 16 vCPUs (Intel Xeon), summing to 29 min.", "Together these used 15 vCPU-hours.", "These runs were for 4 cuts of its faces together."]}}